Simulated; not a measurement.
{"formula": "TiVMo4", "space_group": "C2/m", "property": "plasma frequency and Fermi velocity", "method": {"name": "r²SCAN", "program": "The DFT code and BoltzTraP2 26.3.1", "known_error": "In our tests on 28 metals, its plasma frequencies missed the measured ones by 13% in the median and were mostly too high, most of all in the magnets Fe and FeSn, at 1.7 and 2.6 times the measured."}, "notes": ["BoltzTraP2 interpolated the bands from 1677 irreducible k-points. The sums over the Fermi surface are at 300 K, without spin–orbit coupling. The plasma frequency is Drude's, unscreened. All electrons are taken to have one mean free path λ, which isn't calculated. Correlations that make electrons heavier are left out."], "structure": {"cell": {"a": 9.888, "b": 3.116, "c": 6.233, "beta": 108.43}, "sites": [["Ti", "2a", 0, 0, 0], ["V", "2c", 0, 0, 0.5], ["Mo", "4i", 0.331, 0, 0.1693], ["Mo", "4i", 0.3309, 0, 0.6619]], "relaxed_in": "r²SCAN", "starting_structure": "a calculated one from the Alexandria database"}, "values": {"plasma_frequency_eV": 6.41, "rms_fermi_velocity_1e5_m_per_s": 6.05, "resistivity_times_mean_free_path_1e-16_ohm_m2": 7.73, "lowest_plasma_frequency_eV": 5.3, "highest_plasma_frequency_eV": 6.94, "resistivity_times_mean_free_path_along_best_axis_1e-16_ohm_m2": 6.67, "resistivity_times_mean_free_path_along_worst_axis_1e-16_ohm_m2": 10.9}, "ground_state": {"method": "r²SCAN", "program": "dft", "energy_above_hull_meV_per_atom": 13, "magnetic_order": "none"}, "notes_on_the_results": {"notes": ["The plasma frequency is 6.94 eV at 2° from c, 6.84 along b and 5.30 at 2° from the normal to the bc plane, with a root mean square of 6.41. On their own k-mesh, these sums have 0.65 states per eV and atom at the Fermi level.", "The resistivity times λ is 6.67 × 10⁻¹⁶ Ω m² along c, 6.85 along b and 10.9 normal to the bc plane, with a harmonic mean of 7.73."]}, "run_times": {"this_property": ["r²SCAN single point with band energies (6 atoms, 525 k-points, bands at 239 k-points): 23 s on 4 vCPUs (AMD EPYC).", "r²SCAN single point with band energies, 4 runs (6 atoms, 525 k-points): from 9 s (bands at 320 k-points) to 15 s (bands at 614 k-points) on 16 vCPUs (AMD EPYC), summing to 49 s.", "BoltzTraP2, band interpolation and Boltzmann transport, 3 runs (6 atoms, 7 bands): from 9 s (239 irreducible k-points) to 21 s (1,677 irreducible k-points) on 4 vCPUs (AMD EPYC), summing to 40 s.", "Together these used 17 vCPU-minutes."]}}